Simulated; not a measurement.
{"formula": "Tl3MgHg2F9", "space_group": "P-3m1", "property": "orbital make-up of the electronic states", "method": {"name": "r²SCAN, with Löwdin's projections of the states", "program": "our DFT code", "known_error": "In our tests on 61 crystals, our DFT code and VASP agreed within 0.05 eV on a centre and 1 point on a share nine times in ten, but another choice of orbitals often changes a share by 10 to 60% of itself, and typically moves a centre by 0.1 eV, or by 0.3 for an early metal's d and 0.7 for a metal's p."}, "notes": ["Our DFT code projects the states on free atoms' orbitals, made orthogonal by Löwdin's method, and our own script averages over energy, so counts and shares are approximate.", "A shell's centre is the mean energy of the middle 80% of its filled states, over all its element's atoms, and its marks are the means around their 10% and 90% points. Its count includes its share of the bonds, so a formally empty shell has one too.", "What a shell has below the lowest energy that is counted, as in the 2s bands of N, O and F, is left out, so its count can be short.", "Energies are from the valence-band top, and states are counted down to −12 eV, or −17 for Tl 6s and Hg 5d. A shell may have gaps between its marks, so its centre is a mean and needn't be a level. Weight in a distant band can pull a mark far out, and the centre too.", "The shares of the highest filled and the lowest empty state are means over any states that are degenerate with them. Those within 0.3 eV can differ, since a flatter band nearby can outweigh that state.", "These states are calculated without spin–orbit coupling, which would split Hg 5d and Tl 6p.", "The remaining notes are on the crystal's structure and ground state.", "Without spin–orbit coupling, the gap in r²SCAN of a halide of Tl or Pb is typically about 10% too narrow.", "With spin–orbit coupling a gap in r²SCAN is usually too narrow, so it needn't be nearer the real one than the gap without."], "caution": "Some of these results are doubtful; see the notes after them.", "structure": {"cell": {"a": 6.181, "c": 7.483}, "sites": [["Tl", "1a", 0, 0, 0], ["Tl", "2d", "1/3", "2/3", 0.3151], ["Mg", "1b", 0, 0, 0.5], ["Hg", "2d", "1/3", "2/3", 0.8072], ["F", "3e", 0.5, 0, 0], ["F", "6i", 0.1508, 0.8492, 0.6539]], "relaxed_in": "r²SCAN", "starting_structure": "a calculated one from the Alexandria database"}, "values": {"filled_shells": {"Tl 6s": {"electrons_per_atom": 1.9, "centre_eV": -2.07, "lower_mark_eV": -4.5, "upper_mark_eV": -0.4}, "Tl 6p": {"electrons_per_atom": 0.4, "centre_eV": -2.82, "lower_mark_eV": -4.6, "upper_mark_eV": -1.6}, "Hg 5d": {"electrons_per_atom": 9.9, "centre_eV": -3.93, "lower_mark_eV": -5.4, "upper_mark_eV": -1.1}, "F 2p": {"electrons_per_atom": 5.7, "centre_eV": -2.39, "lower_mark_eV": -4.7, "upper_mark_eV": -0.9}}, "shares_within_0.3_eV_of_the_valence_band_top_percent": {"F 2p": 62, "Hg 5d": 36, "Tl 6s": 1, "the rest": 1}, "shares_within_0.3_eV_of_the_conduction_band_bottom_percent": {"Tl 6p": 23, "F 2p": 19, "Tl 6s": 4, "Hg 5d": 1, "the rest": 53}, "shares_of_the_highest_filled_state_percent": {"F 2p": 63, "Hg 5d": 36, "the rest": 1}, "shares_of_the_lowest_empty_state_percent": {"F 2p": 15, "Tl 6p": 11, "Tl 6s": 7, "the rest": 67}}, "ground_state": {"method": "r²SCAN", "program": "our DFT code", "energy_above_hull_meV_per_atom": 27, "magnetic_order": "none"}, "notes_on_the_results": {"notes": ["The rest of the states lies in shells that aren't named, such as most elements' outer s, or in no orbital, as between the atoms. At the conduction-band bottom it is so large that the named shells are a poor description. Most metals' empty p shells aren't projected on, so their neighbours' counts and shares take in part of that weight."]}, "run_times": {"this_property": ["Our DFT code, r²SCAN single point with density of states (15 atoms, 100 k-points, 968-point k-mesh for the density of states): 32 s on 16 vCPUs (Intel Xeon)."]}}